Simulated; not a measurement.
{"formula": "Ba3V2O8", "space_group": "R-3m", "property": "the optical frequencies, with the atoms that move in each", "method": {"name": "lattice dynamics at Γ, starting from the crystal as relaxed in PBE+D3", "program": "our DFT code", "run_in": "PBE+D3", "as_run": ["Our DFT code calculated the vibrations at Γ by perturbation theory in PBE+D3, for the relaxed crystal."], "in_general": "The harmonic frequencies at the zone centre of the primitive cell are calculated in the ground state's own method and magnetic order, for a metal or an insulator. They leave out the longitudinal shift, anharmonicity and the rest of the zone, so they can't show that a crystal is stable. Against 15 or more crystals' measurements, r²SCAN's and HSE06's highest frequency was typically 2 or 3% off, more if soft. Our DFT code gives the force constants, or VASP the forces on displaced atoms, from which our own scripts take them. The scripts impose the crystal's symmetry and the acoustic sum rule, and find the modes."}, "notes": ["Our DFT code calculated the vibrations at Γ by perturbation theory in PBE+D3, for the relaxed crystal."], "structure": {"cell": {"a": 5.79, "c": 21.294}, "sites": [["Ba", "3a", 0, 0, 0], ["Ba", "6c", 0, 0, 0.2052], ["V", "6c", 0, 0, 0.407], ["O", "6c", 0, 0, 0.3269], ["O", "18h", 0.1619, 0.8381, 0.5656]], "relaxed_in": "PBE+D3", "starting_structure": "a measured one from the Crystallography Open Database"}, "values": {"lowest_optical_vibration_at_Γ_in_cm⁻¹": 37, "highest_vibration_at_Γ_without_the_longitudinal_shift_in_cm⁻¹": 850}, "notes_on_the_results": {"notes": ["Optical vibrations at Γ in cm⁻¹, each with the element that has the largest share of its kinetic energy: 37 (×2, 66% Ba), 80 (100% O), 97 (×2, 52% Ba), 99 (×2, 97% Ba), 105 (93% Ba), 107 (100% O), 126 (×2, 58% O), 133 (99% Ba), 160 (37% Ba), 161 (×2, 77% O), 162 (×2, 98% O), 180 (50% V), 317 (×2, 100% O), 335 (×2, 88% O), 346 (×2, 84% O), 365 (78% O), 369 (×2, 79% O), 408 (91% O), 773 (×2, 64% O), 777 (×2, 64% O), 802 (75% O), 825 (65% O), 838 (100% O), 850 (93% O). In a polar crystal these are the transverse frequencies.", "Each element's frequency in cm⁻¹, if one of its atoms moved in every primitive cell, all in step, with the other atoms held, as a root mean square over sites and directions: Ba 97, V 505 and O 459. The root mean square of all the frequencies at Γ, with the three acoustic ones as zero, is 414 cm⁻¹."]}, "run_times": {"this_calculation": ["Our DFT code, PBE+D3 DFPT Γ-point phonons with their ground state (13 atoms, 4×4×4 k-mesh): 97 s on 16 vCPUs (Intel Xeon)."]}}